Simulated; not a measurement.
{"formula": "Ni8IrPt2", "space_group": "P-1", "property": "magnetocrystalline anisotropy and orbital moments", "method": {"name": "r²SCAN with spin–orbit coupling, in the projected form, by second variation, summed by tetrahedra, without the spins' canting", "program": "dft", "known_error": "On 20 ferromagnetic metals in our tests, given their measured structures and orders, it had the measured easy direction for 16 and the anisotropy constant within a factor of two for 10, but another order can reverse its sign. r²SCAN has no unique form for spins that can tilt. On 60 random magnets with small cells, in the DFT code but with smearing, older PAW data and coarser k-meshes, the spin–orbit part in its multicollinear form, which we trust less, differed from the projected form's by a median of 21%, and had the other sign for 6."}, "notes": ["The anisotropy field is 2K/M, the magnetic hardness is √(K/μ₀M²), and the bound on the energy product is for a coercivity as large as that field.", "With so heavy an element, second variation can be a third off a self-consistent result.", "The anisotropy is for 0 K, and includes the dipolar energy. We haven't tested the orbital moments against measurements.", "An element's sites are numbered as they come in the structure.", "The remaining notes are on the crystal's structure and ground state.", "The magnetic orders were compared without spin–orbit coupling, which is strong on Ir, and can change which is lowest.", "r²SCAN can give a metal moments that are too large, or that the real one lacks, and can choose the wrong order."], "values": {"anisotropy_constant_MJ_per_m3": 5.63, "anisotropy_energy_meV_per_magnetic_atom": 0.51, "easy_axis": "[0.08 1 0.26]", "hard_axis": "[−0.67 −0.53 1]", "direction_is_clear_of_the_k_point_error": true, "anisotropy_field_T": 20, "magnetic_hardness_parameter": 3.72, "bound_on_the_energy_product_kJ_per_m3": 102, "spin_magnetisation_T": 0.71, "orbital_moments_μB": {"spins along [0.08 1 0.26]": {"Ni1": 0.044, "Ni2": 0.03, "Ni3": 0.045, "Ni4": 0.034, "Ir": 0.118, "Pt": 0.113}, "spins along [1 −0.03 0.24]": {"Ni1": 0.052, "Ni2": 0.048, "Ni3": 0.027, "Ni4": 0.036, "Ir": 0.108, "Pt": 0.112}}}, "structure": {"cell": {"a": 4.433, "b": 4.427, "c": 6.811, "alpha": 96.48, "beta": 90.81, "gamma": 99.17}, "sites": [["Ni", "2i", 0.0898, 0.5417, 0.1812], ["Ni", "2i", 0.181, 0.098, 0.3634], ["Ni", "2i", 0.2632, 0.633, 0.5442], ["Ni", "2i", 0.4557, 0.7273, 0.907], ["Ir", "1a", 0, 0, 0], ["Pt", "2i", 0.3688, 0.1861, 0.7213]], "relaxed_in": "r²SCAN", "starting_structure": "a calculated one from the Alexandria database"}, "ground_state": {"method": "r²SCAN", "program": "dft", "energy_above_hull_meV_per_atom": 22, "magnetic_order": "ferromagnetic"}, "notes_on_the_results": {"notes": ["Spin–orbit coupling is added to the collinear state by second variation. In r²SCAN the spin moments within atomic spheres are Ni1 0.87, Ni2 0.87, Ni3 0.91, Ni4 0.87, Ir 0.76, Pt 0.40 μB. The magnetic atoms are taken to be those of Ni1, Ni2, Ni3, Ni4 and Ir.", "The easiest direction is [0.08 1 0.26]. Spins along [1 −0.03 0.24] cost 0.51 meV per magnetic atom more, and along [−0.67 −0.53 1], the hardest, 1.44. The barrier between the first two is K = 5.63 MJ/m³, to within about 0.19 from the k-points and how they are summed.", "In meV per magnetic atom, the energy along [1 −0.03 0.24] less that along [0.08 1 0.26] is made of +0.50 from spin–orbit coupling in second variation with smearing, +0.01 from removing the smearing and +0.00 from the dipolar fields between the atoms (without a sample's shape). Half the change in each element's spin–orbit energy is Ni −0.21, Ir +0.40, Pt +0.26. That splits what two elements cause together equally between them, and would add up to the first part if second order were exact.", "Orbital moments are means over a site's atoms, projected on orthogonalised (Löwdin) atomic orbitals, in second variation, and positive where parallel to the atom's spin.", "The dipolar part is summed over the spin density of the run without spin–orbit coupling. It leaves out each atom's field on itself, taking an atom to be all the points that lie nearest to it.", "In its projected form, r²SCAN sees the spin density only along the direction that is being tested, so a tilt of the spins away from that direction has no exchange field. Symmetry lets the spins cant when they lie along some of these directions. The projected form leaves out the energy of that canting, which can exceed the whole anisotropy, and reverse its sign.", "The finest k-mesh has 2,592 points. The directions' energies are summed on it by tetrahedra, which have no smearing but converge more slowly with the k-mesh. The density, the spin and orbital moments and the elements' shares have a Gaussian smearing of 0.1 eV. The PAW data and the cutoff, of 627 eV, are the defaults of the DFT code."]}, "run_times": {"this_property": ["r²SCAN single point (11 atoms, 324 k-points, spin-polarised): 3.2 min on 8 vCPUs (Intel Xeon).", "NumPy and SciPy, dipolar sum over the spin density: 11 s on 8 vCPUs (Intel Xeon).", "r²SCAN single point with force-theorem magnetic anisotropy, continued from the converged state (11 atoms, 324 k-points, 2,592-point k-mesh for the non-self-consistent bands, spin-polarised): 41 min on 8 vCPUs (Intel Xeon).", "Together these used 5.9 vCPU-hours."]}}